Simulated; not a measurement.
{"formula": "Sn3SbSe2", "space_group": "Pnma", "property": "electric field gradients and quadrupole couplings", "method": {"name": "r²SCAN+rVV10", "program": "dft", "known_error": "In our tests on 74 crystals, 83 quadrupole couplings of various elements lay typically 10% from the measured ones, and within 25% four times in five, though small ones can be far off."}, "notes": ["The gradients are for atoms at rest. Vzz is the tensor's principal value of largest size. A coupling is the size of eQVzz/h, for the isotope's tabulated quadrupole moment Q (Stone, IAEA, INDC(NDS)-0833, 2021). A site's number counts its element's sites in the structure's order.", "Spin–orbit coupling is left out, which can move the gradients at and beside Sn and Sb. In our tests it moved some heavy elements' by next to nothing, and Bi's in Bi₂Se₃ by over half."], "caution": "Some of these results are doubtful; see the notes after them.", "structure": {"cell": {"a": 8.787, "b": 5.915, "c": 12.928}, "sites": [["Sn", "4c", 0.0826, 0.25, 0.0897], ["Sn", "4c", 0.1049, 0.25, 0.7435], ["Sn", "4c", 0.1106, 0.25, 0.4193], ["Sb", "4c", 0.3624, 0.25, 0.5839], ["Se", "4c", 0.3724, 0.25, 0.2548], ["Se", "4c", 0.3889, 0.25, 0.9143]], "relaxed_in": "r²SCAN+rVV10", "starting_structure": "a calculated one from the Alexandria database"}, "values": {"sites": {"Sn1": {"Vzz_1e21_V_per_m2": -9.56, "asymmetry": 0.96}, "Sn2": {"Vzz_1e21_V_per_m2": -12.4, "asymmetry": 0.43}, "Sn3": {"Vzz_1e21_V_per_m2": -6.4, "asymmetry": 0.15}, "Sb": {"Vzz_1e21_V_per_m2": 12.2, "asymmetry": 0.28, "Vzz_axis": "along b (towards a neighbouring Sn)", "isotope": "121Sb", "quadrupole_coupling_size_MHz": 160, "highest_NQR_line_MHz": 47.4}, "Se1": {"Vzz_1e21_V_per_m2": -4.32, "asymmetry": 0.54}, "Se2": {"Vzz_1e21_V_per_m2": -4.2, "asymmetry": 0.58}}}, "ground_state": {"method": "r²SCAN+rVV10", "program": "dft", "energy_above_hull_meV_per_atom": 55, "magnetic_order": "none"}, "notes_on_the_results": {"notes": ["At Sb, a coarser mesh of k-points changes the gradient by 6%.", "By Löwdin's projections, Sb's p orbital along the axis of Vzz holds 1.06 electrons, and the two across it 1.17 each on average. These counts move charge from anions to cations, so they compare only between sites with like neighbours, and to about 0.03 electron. In our tests an imbalance of under 0.2 electron followed the gradient poorly.", "At Sn1, Sn2, Sn3, Se1 and Se2, a coarser mesh of k-points may change the gradient by up to a quarter, or by 0.04 × 10²¹ V/m² where it is small.", "Where the asymmetry is near 1, Vzz's sign and axis say little."]}, "run_times": {"this_property": ["r²SCAN+rVV10 single point with electric field gradients, 2 runs (24 atoms): 55 s (140 k-points) and 71 s (288 k-points) on 16 vCPUs (Intel Xeon).", "r²SCAN+rVV10 single point (24 atoms, 140 k-points): 75 s on 16 vCPUs (Intel Xeon).", "Together these used 54 vCPU-minutes."]}}